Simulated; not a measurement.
{"formula": "Sc2ZrCu3", "space_group": "P4/mmm", "property": "Bader charges", "method": {"name": "r²SCAN, with Bader's analysis of the density", "program": "our DFT code", "known_error": "In our tests on over 100 crystals, our DFT code's and VASP's mean charges of an element differed by 0.01 e in the median, and by about 0.3 e at most, in perchlorates, where our DFT code's match a calculation with all the electrons."}, "notes": ["Sites are numbered by element in the order of the structure's list, and are given only where an element's atoms differ by 0.05 e or more.", "A Bader charge is not an oxidation state: in a salt it's usually smaller, and in an alloy it also counts how the atoms share the space.", "Our own script averages the atoms' charges, and gives any maximum of the density on a bond between two like atoms of a non-metal or metalloid to those atoms.", "Electrons between the atoms, as in an electride, count as an atom's unless the density has a maximum there.", "The remaining notes are on the crystal's structure and ground state.", "r²SCAN can give a metal moments that are too large, or that the real one lacks, and can choose the wrong order."], "caution": "The crystal's structure or ground state is in some doubt; see the notes after the results.", "values": {"mean_charges_e": {"Sc": 1.49, "Zr": 1.24, "Cu": -1.41}, "charges_of_unlike_sites_e": {"Cu1": -1.51, "Cu2": -1.36}, "mean_basin_volumes_Å3": {"Sc": 11.5, "Zr": 16.1, "Cu": 21.1}}, "structure": {"cell": {"a": 3.229, "c": 9.819}, "sites": [["Sc", "2g", 0, 0, 0.3353], ["Zr", "1a", 0, 0, 0], ["Cu", "1d", 0.5, 0.5, 0.5], ["Cu", "2h", 0.5, 0.5, 0.1719]], "relaxed_in": "r²SCAN", "starting_structure": "a calculated one from the Alexandria database"}, "ground_state": {"method": "r²SCAN", "program": "our DFT code", "energy_above_hull_meV_per_atom": 23, "magnetic_order": "antiferromagnetic", "kind_of_order_is_decided_in_this_method": false}, "notes_on_the_results": {"notes": ["The remaining notes are on the crystal's structure and ground state.", "The magnetic order is undecided, since the lowest states are too close to rank with confidence."]}, "run_times": {"this_property": ["Our DFT code, r²SCAN single point with Bader charges (12 atoms, 484 k-points, spin-polarised): 26 s on 16 vCPUs (AMD EPYC)."]}}